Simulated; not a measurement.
{"material": "amorphous SiO₂/largely crystalline HfO₂ with an oxide layer of 75% Zr and 25% Pr", "family": "dipole layers between amorphous silica and largely crystalline hafnia", "design": {"dopant": "Pr", "codopant": "Zr", "share": 75}, "added_cations_1e14_per_cm2": {"Pr": 1.81, "Zr": 5.44}, "method": "Learned potentials made this structure. NEP89 quenched the two films, and PET-MAD relaxed them, and then, with every mass set to 25 u, melted the middle of the stack at 5000 K, held it at 3200 K for 4.5 ps, cooled it to 1400 K in 9 ps and then to 100 K, and relaxed it. r²SCAN in our DFT code at 500 eV (PAW, Γ point, dipole correction) then relaxed it for up to 12 steps, towards 0.12 eV/Å. Atoms tagged 0 stayed where the potentials put them, and those tagged 2 moved as one body. The undoped stacks' and crystalline oxides' values were calculated beforehand in our DFT code, with the same PAW files. A threshold shift is the vacuum step of a blank, which is the same stack with a layer of HfO₂, less this stack's. The learned potential is poor for open 4f shells, so it melted La in place of Pr, and only the DFT relaxation tells the two apart. There Pr is trivalent, with its 4f electrons held in the core, so their levels are left out of the gap.", "check_against_measurements": "This method missed its check: for six elements, differences between mean shifts were 0.32 V off, where 0.25 was allowed and predicting no change gives 0.44. That supports a large change's direction, and not its size. The other quantities are unchecked. No measured shift was compared for Pr. No measured shift was compared for Zr.", "limits": "There is no silicon channel, gate metal or fixed charge, and the layer was put at the interface by hand. The potentials have no explicit long-range electrostatics. PET-MAD's energies favour large dipoles more than r²SCAN's do, so it probably exaggerates differences between layers. The slab's free faces can set its gap. The melt's height is fixed by an assumed volume for each oxide, which the added thickness mostly repeats.", "note": "This is one small glass. Its step scatters from glass to glass by 0.6 to 1.2 V, depending on the layer, so only the mean of many is a prediction. A state's shares are as our DFT code divides it among the atoms, and another division would give other shares.", "caution": "Some of these results are doubtful; see the notes after them.", "zero_of_the_shifts": "The blank only adds HfO₂ to HfO₂, which should shift nothing, yet its vacuum step lies 0.26 ± 0.05 V from that of the stack with no layer, for an unknown cause. So the zero of these shifts is unsure by about that much, and those from the blank were mostly more negative than the measured ones.", "threshold_shift_of_all_cells_V": {"mean": -0.261, "standard_error": 0.068, "cells": 128, "mean_from_the_stack_with_no_layer": 0.004}, "r2SCAN": {"vacuum_step_hafnia_less_silica_eV": -0.717, "slab_gap_eV": 4.362, "highest_filled_state_shares": {"O": 0.95, "Si": 0.01, "Hf": 0.01, "Zr": 0.02, "Pr": 0.01}, "lowest_empty_state_shares": {"O": 0.39, "Si": 0.0, "Hf": 0.6, "Zr": 0.0, "Pr": 0.0}, "threshold_shift_V": -0.833, "largest_force_left_eV_per_angstrom": 0.288, "dopants": {"Pr": {"effective_coordination_number": 6.54, "oxygen_bond_angstrom": 2.447, "share_of_its_oxygens_on_Si": 0.58, "share_of_its_oxygens_on_Hf": 0.33}, "Zr": {"effective_coordination_number": 4.9, "oxygen_bond_angstrom": 2.053, "share_of_its_oxygens_on_Si": 0.33, "share_of_its_oxygens_on_Hf": 0.48}}, "Si_O_Si_bridges": 42, "oxygens_on_one_Si": 12, "O_O_bonds": 0}, "structure_from_the_learned_potentials": {"cell_angstrom": [10.5, 10.5, 29.0], "elements": "O O Si O O O O O O O Si O O O Si Si O O Si Si O O Si Si O O Si O Si Si O Si Si Si Si Si O Si Si O Si O Si O O O O O Si O O O O O O Si O O O O O O O Si O O Si O O O O O Hf O O Hf O O O O O Hf Hf Hf O Hf O O O O Hf O O O Hf O O Hf Hf O O O O O O O Hf O O O Hf Hf Hf O O O O O O O O Hf O O O Hf Hf Hf O Hf O Hf O O Hf O O O O Hf Hf Hf O O Zr O O O O Zr O O Zr Zr Pr O Pr O Zr Zr O O O O O O O", "tags": "01011101001011010000100101111100011100000000010100001111011111011111100021121221221111222221221111221121121221112112212122112112122221121122122111111111111111111111111", "positions_angstrom": [[8.918, 8.432, 8.277], [3.746, 0.263, 12.352], [9.775, 1.052, 7.044], [8.077, 10.103, 10.079], [9.361, 0.343, 13.164], [5.779, 0.54, 10.967], [4.837, 8.443, 7.875], [9.772, 6.632, 13.261], [6.283, 1.078, 8.491], [0.777, 1.049, 6.456], [5.749, 7.32, 10.97], [5.702, 6.305, 5.447], [0.588, 0.403, 11.117], [4.788, 6.662, 9.849], [7.134, 6.383, 6.319], [0.402, 0.206, 12.742], [3.78, 4.45, 5.192], [2.109, 9.531, 5.331], [1.842, 8.138, 6.173], [5.511, 2.351, 7.846], [7.743, 4.201, 15.386], [2.535, 3.349, 7.146], [4.111, 5.93, 5.843], [8.846, 3.55, 10.359], [6.579, 3.515, 7.623], [1.096, 9.38, 13.428], [0.424, 1.471, 9.89], [3.518, 5.461, 12.022], [5.499, 9.083, 16.324], [8.463, 8.494, 9.834], [4.159, 5.885, 7.467], [8.142, 3.76, 7.345], [2.794, 3.078, 8.715], [1.164, 3.029, 13.61], [2.2, 4.775, 11.306], [9.881, 6.23, 11.68], [8.94, 2.442, 6.744], [2.239, 0.499, 6.03], [9.228, 8.556, 6.687], [8.087, 7.658, 5.917], [5.133, 6.892, 8.31], [8.111, 5.044, 6.32], [3.501, 2.99, 5.881], [4.367, 2.756, 8.914], [4.866, 2.257, 6.371], [10.273, 2.812, 10.522], [2.849, 6.98, 5.524], [1.33, 1.343, 13.587], [3.508, 9.333, 8.205], [3.264, 0.193, 7.311], [6.653, 6.576, 7.861], [2.259, 8.384, 7.742], [7.042, 7.804, 10.179], [0.934, 5.806, 11.333], [5.241, 3.51, 11.797], [4.463, 9.997, 11.14], [0.204, 7.961, 6.23], [2.465, 4.307, 9.757], [7.727, 2.296, 10.489], [6.054, 6.194, 12.068], [5.027, 8.579, 11.669], [10.128, 3.38, 13.739], [8.663, 4.085, 8.856], [7.065, 0.885, 9.958], [3.625, 9.78, 9.767], [8.908, 4.92, 11.27], [5.011, 4.953, 12.487], [1.861, 1.841, 9.238], [1.926, 3.469, 12.239], [9.102, 10.183, 6.435], [2.8, 1.732, 5.099], [9.939, 0.973, 8.664], [10.269, 8.031, 23.475], [5.029, 1.91, 16.593], [6.883, 1.855, 18.554], [6.769, 2.784, 23.477], [1.524, 5.199, 20.228], [1.522, 4.077, 23.849], [3.269, 1.308, 22.087], [5.609, 7.462, 16.594], [10.268, 9.283, 21.891], [3.269, 2.782, 23.475], [4.921, 1.221, 18.463], [10.411, 9.122, 19.794], [1.808, 3.712, 14.966], [8.532, 6.188, 18.382], [8.519, 1.638, 23.901], [3.269, 6.559, 22.089], [6.77, 6.558, 22.089], [8.518, 9.327, 23.849], [8.52, 5.446, 22.376], [8.453, 10.163, 19.988], [10.27, 6.561, 22.085], [1.518, 1.636, 23.899], [1.579, 1.153, 18.496], [6.79, 4.94, 18.33], [10.394, 2.482, 18.021], [10.373, 3.788, 19.796], [3.269, 8.032, 23.476], [5.019, 1.636, 23.901], [1.527, 10.408, 20.261], [1.535, 7.892, 19.834], [10.269, 1.31, 22.088], [4.992, 2.726, 19.942], [2.516, 4.689, 17.881], [5.02, 6.886, 23.901], [3.245, 3.242, 16.358], [6.768, 9.282, 21.892], [10.268, 4.033, 21.895], [4.102, 9.613, 15.713], [6.583, 9.22, 19.757], [8.819, 1.238, 18.324], [6.77, 8.031, 23.476], [3.355, 7.295, 18.25], [9.923, 7.604, 18.637], [5.015, 4.077, 23.85], [8.516, 4.078, 23.851], [5.013, 7.925, 20.005], [6.769, 1.309, 22.089], [3.237, 10.362, 18.377], [8.522, 6.886, 23.901], [5.019, 0.196, 22.376], [7.098, 7.509, 18.875], [1.519, 2.585, 20.028], [3.269, 4.032, 21.891], [3.183, 3.888, 19.754], [6.853, 3.569, 19.802], [1.518, 0.196, 22.374], [4.797, 5.259, 20.098], [5.019, 5.446, 22.377], [5.018, 9.326, 23.849], [8.518, 0.197, 22.376], [6.769, 4.031, 21.893], [5.069, 10.487, 20.251], [3.25, 8.904, 19.741], [1.517, 9.327, 23.847], [8.709, 2.594, 19.96], [8.573, 5.159, 20.261], [3.269, 9.281, 21.892], [10.269, 2.782, 23.477], [5.241, 6.488, 18.495], [1.518, 5.447, 22.377], [1.518, 6.886, 23.901], [5.933, 9.826, 17.779], [5.012, 1.831, 12.842], [5.5, 4.856, 14.019], [3.24, 2.42, 18.283], [9.037, 8.814, 15.053], [6.56, 9.326, 15.114], [1.442, 6.44, 18.179], [4.794, 4.489, 16.489], [8.483, 1.158, 16.339], [2.384, 10.399, 15.108], [8.085, 0.141, 14.727], [10.008, 4.255, 15.869], [2.014, 1.366, 16.387], [7.15, 6.631, 14.834], [10.249, 5.033, 18.219], [0.194, 7.89, 14.851], [6.046, 3.297, 15.408], [9.488, 7.605, 10.773], [0.872, 6.466, 16.184], [8.643, 6.34, 16.402], [4.082, 2.531, 14.381], [10.41, 10.416, 18.268], [6.633, 1.585, 13.98], [1.314, 9.123, 16.003]]}, "structure_after_r2SCAN": {"cell_angstrom": [10.5, 10.5, 29.0], "elements": "O O Si O O O O O O O Si O O O Si Si O O Si Si O O Si Si O O Si O Si Si O Si Si Si Si Si O Si Si O Si O Si O O O O O Si O O O O O O Si O O O O O O O Si O O Si O O O O O Hf O O Hf O O O O O Hf Hf Hf O Hf O O O O Hf O O O Hf O O Hf Hf O O O O O O O Hf O O O Hf Hf Hf O O O O O O O O Hf O O O Hf Hf Hf O Hf O Hf O O Hf O O O O Hf Hf Hf O O Zr O O O O Zr O O Zr Zr Pr O Pr O Zr Zr O O O O O O O", "tags": "01011101001011010000100101111100011100000000010100001111011111011111100021121221221111222221221111221121121221112112212122112112122221121122122111111111111111111111111", "positions_angstrom": [[8.918, 8.432, 8.277], [3.598, 0.364, 12.271], [9.775, 1.052, 7.044], [8.027, 10.116, 10.064], [9.034, 0.481, 12.853], [5.716, 0.597, 10.964], [4.837, 8.443, 7.875], [9.607, 6.452, 13.207], [6.283, 1.078, 8.491], [0.777, 1.049, 6.456], [5.664, 7.41, 10.938], [5.702, 6.305, 5.447], [0.466, 0.312, 10.971], [4.728, 6.699, 9.838], [7.134, 6.383, 6.319], [0.07, 0.178, 12.549], [3.78, 4.45, 5.192], [2.109, 9.531, 5.331], [1.842, 8.138, 6.173], [5.511, 2.351, 7.846], [7.373, 4.491, 15.0], [2.535, 3.349, 7.146], [4.111, 5.93, 5.843], [8.794, 3.531, 10.359], [6.579, 3.515, 7.623], [0.654, 9.338, 13.284], [0.408, 1.485, 9.856], [3.309, 5.611, 11.929], [5.043, 9.027, 15.924], [8.406, 8.516, 9.814], [4.159, 5.885, 7.467], [8.142, 3.76, 7.345], [2.794, 3.078, 8.715], [0.905, 2.967, 13.289], [2.083, 4.802, 11.194], [9.74, 6.181, 11.606], [8.94, 2.442, 6.744], [2.239, 0.499, 6.03], [9.228, 8.556, 6.687], [8.087, 7.658, 5.917], [5.133, 6.892, 8.31], [8.111, 5.044, 6.32], [3.501, 2.99, 5.881], [4.367, 2.756, 8.914], [4.866, 2.257, 6.371], [10.243, 2.82, 10.478], [2.849, 6.98, 5.524], [1.055, 1.298, 13.344], [3.508, 9.333, 8.205], [3.264, 0.193, 7.311], [6.653, 6.576, 7.861], [2.259, 8.384, 7.742], [6.96, 7.861, 10.138], [0.767, 5.755, 11.206], [5.111, 3.72, 11.765], [4.393, 10.08, 11.133], [0.204, 7.961, 6.23], [2.434, 4.359, 9.663], [7.674, 2.304, 10.486], [5.925, 6.294, 12.062], [4.969, 8.662, 11.67], [9.885, 3.371, 13.188], [8.663, 4.085, 8.856], [7.018, 0.898, 9.974], [3.597, 9.798, 9.75], [8.734, 4.932, 11.198], [4.772, 5.124, 12.474], [1.87, 1.85, 9.26], [1.899, 3.433, 12.069], [9.102, 10.183, 6.435], [2.8, 1.732, 5.099], [9.939, 0.973, 8.664], [9.791, 7.864, 23.03], [4.653, 2.07, 16.356], [6.433, 1.643, 18.228], [6.29, 2.616, 23.033], [1.014, 5.056, 19.802], [1.043, 3.909, 23.405], [2.79, 1.141, 21.643], [5.197, 7.406, 16.1], [9.789, 9.116, 21.447], [2.791, 2.615, 23.031], [4.472, 1.07, 18.097], [9.942, 8.933, 19.39], [1.393, 3.645, 14.692], [8.063, 5.989, 17.852], [8.041, 1.47, 23.457], [2.79, 6.392, 21.645], [6.292, 6.391, 21.645], [8.039, 9.159, 23.405], [8.041, 5.279, 21.932], [7.974, 9.944, 19.572], [9.792, 6.393, 21.641], [1.04, 1.468, 23.455], [1.097, 1.007, 18.148], [6.488, 4.538, 17.628], [9.948, 2.252, 17.725], [9.893, 3.623, 19.334], [2.791, 7.865, 23.032], [4.54, 1.469, 23.456], [1.064, 10.243, 19.843], [1.102, 7.746, 19.432], [9.79, 1.142, 21.644], [4.536, 2.537, 19.581], [1.965, 4.478, 17.558], [4.541, 6.719, 23.457], [2.785, 3.188, 16.099], [6.29, 9.114, 21.448], [9.79, 3.866, 21.45], [3.616, 9.513, 15.374], [6.094, 8.948, 19.319], [8.358, 1.038, 18.013], [6.292, 7.864, 23.032], [2.87, 7.127, 17.794], [9.459, 7.318, 18.38], [4.536, 3.91, 23.406], [8.037, 3.911, 23.407], [4.525, 7.724, 19.547], [6.291, 1.142, 21.645], [2.781, 10.208, 17.942], [8.043, 6.718, 23.457], [4.54, 0.028, 21.932], [6.58, 7.244, 18.349], [1.054, 2.442, 19.68], [2.79, 3.865, 21.447], [2.733, 3.704, 19.37], [6.393, 3.408, 19.354], [1.039, 0.029, 21.93], [4.438, 5.05, 19.579], [4.54, 5.279, 21.933], [4.54, 9.159, 23.405], [8.039, 0.03, 21.932], [6.29, 3.864, 21.449], [4.606, 10.276, 19.818], [2.812, 8.756, 19.308], [1.039, 9.16, 23.403], [8.238, 2.442, 19.604], [8.051, 5.019, 19.761], [2.791, 9.114, 21.448], [9.791, 2.615, 23.033], [4.68, 6.246, 17.887], [1.04, 5.279, 21.933], [1.039, 6.719, 23.457], [5.482, 9.7, 17.382], [4.731, 2.04, 12.771], [5.056, 5.186, 14.041], [2.778, 2.236, 17.96], [8.449, 8.804, 14.361], [6.062, 9.398, 14.721], [0.958, 6.27, 17.879], [4.227, 4.708, 16.488], [8.093, 0.969, 16.028], [1.88, 10.277, 14.885], [7.64, 0.212, 14.337], [9.667, 4.532, 15.19], [1.603, 1.34, 16.044], [6.834, 6.928, 14.396], [9.742, 4.81, 17.666], [-0.364, 7.871, 14.796], [5.672, 3.676, 15.452], [9.375, 7.606, 10.785], [0.591, 6.391, 15.861], [8.511, 6.661, 15.924], [3.844, 2.908, 14.235], [9.943, 10.214, 17.888], [6.319, 1.787, 13.864], [0.723, 9.123, 15.873]]}, "notes_on_the_results": {"known_limit": "Where our DFT code holds a lanthanide's 4f shell in the core, it uses pslibrary's PAW files with an added f projector. That projector was set by agreement with VASP, so a repeat in VASP isn't wholly independent. "}, "run_times": ["melt and quench of 2 cells with the learned potential PET-MAD, 64 runs (167 atoms): 2,138 to 7,939 s each on 4 vCPUs (AMD EPYC, Intel Xeon).", "r²SCAN relaxation in our DFT code, 128 runs (167 atoms): 136 to 1,283 s each on 16 vCPUs (AMD EPYC, Intel Xeon).", "HSE06 single point in our DFT code, 4 runs (167 atoms): 531 to 1,352 s each on 16 vCPUs (AMD EPYC, Intel Xeon)."]}